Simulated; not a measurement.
{"formula": "Ba5Ta4O15", "space_group": "P-3m1", "property": "an insulator's quasiparticle gap, as photoemission measures it", "method": {"name": "G₀W₀, starting from the crystal as relaxed in r²SCAN", "program": "dft", "settings": {"start": "PBE"}, "as_run": ["G₀W₀ from PBE, by the DFT code, on the structure that r²SCAN relaxed in the DFT code, with the screening's full dependence on frequency and without spin–orbit coupling or phonons."], "by_quantity": ["band gap, least direct gap: G₀W₀ from PBE"], "in_general": "One step of many-body perturbation theory corrects a starting functional's band edges for screened exchange and correlation. Excitons, phonons and spin–orbit coupling, which usually lower absorption edges, are left out. Started from r²SCAN it averaged 0.1 eV above 24 simple solids' measured gaps, and started from HSE06 0.3, scattering by 0.2. From r²SCAN, shallow filled d levels left gaps too narrow, by 1.4 eV in CuCl and 0.5 in ZnO, probably partly because our basis is incomplete. The DFT code calculates the quasiparticle levels. Our own scripts extrapolate them in plane waves and k-points, interpolate the corrections onto the crystal's denser bands, and for heavy atoms may estimate spin–orbit coupling from its effect in r²SCAN.", "caveats": ["One step of GW depends on its start. From PBE it usually leaves gaps too narrow, most with shallow filled d levels, or where it more than doubles PBE's gap."]}, "notes": ["G₀W₀ from PBE, by the DFT code, on the structure that r²SCAN relaxed in the DFT code, with the screening's full dependence on frequency and without spin–orbit coupling or phonons."], "values": {"band_gap_by_G₀W₀_from_PBE_in_eV": 4.92, "least_direct_gap_by_G₀W₀_from_PBE_in_eV": 4.95, "excess_of_the_least_direct_gap_over_the_band_gap_by_G₀W₀_from_PBE_in_eV": 0.03}, "structure": {"cell": {"a": 5.8, "c": 11.85}, "sites": [["Ba", "1a", 0, 0, 0], ["Ba", "2d", "1/3", "2/3", 0.2114], ["Ba", "2d", "1/3", "2/3", 0.5681], ["Ta", "2c", 0, 0, 0.3137], ["Ta", "2d", "1/3", "2/3", 0.8962], ["O", "3e", 0.5, 0, 0], ["O", "6i", 0.1633, 0.8367, 0.3859], ["O", "6i", 0.1689, 0.8311, 0.8093]], "relaxed_in": "r²SCAN", "starting_structure": "a measured one from the Crystallography Open Database"}, "notes_on_the_results": {"notes": ["Band gap by G₀W₀: 4.92 eV, indirect, from A to Γ. At their nearest, the two edges' k-points lie 0.27 Å⁻¹ apart. The least direct gap is 4.95 eV, at A. Other k-points, in another valley or along a flat band, lie so near an edge in energy that whether the gap is direct is too close to tell. Taken at face value, the conduction band is 0.03 eV higher at A than at Γ.", "In PBE, G₀W₀'s two edge states lie 3.23 eV apart. With bare exact exchange in place of PBE's exchange and correlation they would lie 13.4 eV apart, so screening takes back 8.5 eV. The quasiparticles' weights Z are 0.75 at the top and 0.80 at the bottom.", "Convergence: 18 k-points, with the screening and the empty bands cut off at 100 eV, give an unconverged 4.59 eV. Extrapolating the mesh, from 9 and 18 points, changes that by 0.00 eV. Extrapolating the basis, by runs with harder PAW files and cutoffs of up to 260 eV on a coarser mesh, and by a remainder that is fitted to higher cutoffs in small cells, changes it by +0.32 eV. The numerical error is about ±0.08 eV, mostly from the basis.", "Spin–orbit coupling narrows r²SCAN's gap by 0.11 eV."], "on_the_method": {"caveats": ["The numerical error is about ±0.08 eV, mostly from the basis."], "uncertainty_of_the_calculation": {"band gap": "0.08 eV"}}}, "run_times": {"this_calculation": ["G₀W₀@PBE quasiparticle energies with their ground state, 3 runs (24 atoms): from 96 s (4 k-points, 880 bands, 100 eV screening cutoff) to 3.7 min (9 k-points, 880 bands, 100 eV screening cutoff) on 4 vCPUs (AMD EPYC), summing to 8.7 min.", "G₀W₀@PBE quasiparticle energies with their ground state, 2 runs (24 atoms): 3.3 min (18 k-points, 880 bands, 100 eV screening cutoff) and 4.2 min (4 k-points, 1,785 bands, 165 eV screening cutoff) on 16 vCPUs.", "G₀W₀@PBE quasiparticle energies with their ground state (24 atoms, 4 k-points, 3,410 bands, 260 eV screening cutoff): 14 min on 60 vCPUs (Intel Xeon).", "r²SCAN single point with band energies (24 atoms, 36 k-points, bands at 5 k-points): 8 s on 4 vCPUs (AMD EPYC).", "r²SCAN+SOC single point with band energies (24 atoms, 36 k-points, with a search for the band edges over many further k-points): 33 s on 16 vCPUs (AMD EPYC).", "Together these used 16 vCPU-hours."]}}